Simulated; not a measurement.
{"formula": "Y4Co7Sn6", "space_group": "Im-3m", "property": "Bader charges", "method": {"name": "r²SCAN, with Bader's analysis of the density", "program": "our DFT code", "known_error": "In our tests on over 100 crystals, our DFT code's and VASP's mean charges of an element differed by 0.01 e in the median, and by about 0.3 e at most, in perchlorates, where our DFT code's match a calculation with all the electrons."}, "notes": ["Sites are numbered by element in the order of the structure's list, and are given only where an element's atoms differ by 0.05 e or more.", "A Bader charge is not an oxidation state: in a salt it's usually smaller, and in an alloy it also counts how the atoms share the space.", "Our own script averages the atoms' charges, and gives any maximum of the density on a bond between two like atoms of a non-metal or metalloid to those atoms.", "Electrons between the atoms, as in an electride, count as an atom's unless the density has a maximum there.", "The values leave out spin–orbit coupling.", "The remaining notes are on the crystal's structure and ground state.", "r²SCAN puts the magnetic metals Cr, Fe and Co too low in energy beside many of their compounds, so one that has been made can seem unstable, most of all where that element is among its competing phases.", "r²SCAN can give a metal moments that are too large, or that the real one lacks, and can choose the wrong order."], "caution": "The crystal's structure or ground state is in some doubt; see the notes after the results.", "structure": {"cell": {"a": 8.62}, "sites": [["Y", "8c", 0.25, 0.25, 0.25], ["Co", "2a", 0, 0, 0], ["Co", "12d", 0.25, 0, 0.5], ["Sn", "12e", 0.3167, 0, 0]], "relaxed_in": "r²SCAN", "starting_structure": "a guess, made by putting other elements into a known structure and scaling its cell"}, "values": {"mean_charges_e": {"Y": 1.62, "Co": -0.42, "Sn": -0.59}, "charges_of_unlike_sites_e": {"Co1": -0.26, "Co2": -0.45}, "mean_basin_volumes_Å3": {"Y": 15.1, "Co": 16.5, "Sn": 24.1}}, "ground_state": {"method": "r²SCAN", "program": "our DFT code", "energy_above_hull_meV_per_atom": 144, "magnetic_order": "antiferromagnetic"}, "notes_on_the_results": {"notes": ["The remaining notes are on the crystal's structure and ground state.", "A non-collinear magnetic order, of which none was calculated, is likely to be lower.", "In its magnetic order, a distortion strains the crystal by up to 0.3%, which is averaged out in the structure that is given."]}, "run_times": {"this_property": ["Our DFT code, r²SCAN single point with Bader charges (34 atoms, 128 k-points, spin-polarised): 7.7 min on 16 vCPUs (Intel Xeon)."]}}